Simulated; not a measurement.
{"formula": "Ca2Nb2O7", "space_group": "Fd-3m", "property": "band gap", "method": {"name": "HSE06, without phonons or spin–orbit coupling, but for the values that name the coupling", "program": "dft", "known_error": "In our tests on 25 oxides of early transition metals to which it gave 2 to 4 eV, HSE06 missed the measured gap, mostly an edge of absorption, by 0.4 eV on average, and was usually too wide."}, "notes": ["The remaining notes are on the crystal's structure and ground state.", "A real form can lie above another if it is made at high pressure or temperature. DFT can also misrank two forms, as r²SCAN puts rutile above anatase, and hcp Co above bcc."], "values": {"band_gap_eV": 2.93, "gap_type": "direct", "valence_top_at": "Γ", "conduction_bottom_at": "Γ", "least_direct_gap_eV": 2.93, "band_gap_with_spin_orbit_eV": 2.92}, "measured": ["Measured on Ca2Nb2O7 (phase not stated): band gap 4.3 eV (powder)."], "structure": {"origin_choice": 2, "cell": {"a": 10.435}, "sites": [["Ca", "16c", 0, 0, 0], ["Nb", "16d", 0.5, 0.5, 0.5], ["O", "8a", 0.125, 0.125, 0.125], ["O", "48f", 0.4325, 0.125, 0.125]], "relaxed_in": "r²SCAN", "starting_structure": "a calculated one from the Materials Project"}, "ground_state": {"method": "r²SCAN", "program": "dft", "energy_above_hull_meV_per_atom": 39, "band_gap_eV": 1.98, "magnetic_order": "none"}, "notes_on_the_results": {"notes": ["The gap with spin–orbit coupling is HSE06's, less the 0.01 eV that the coupling takes from the gap in r²SCAN on this structure.", "The remaining notes are on the crystal's structure and ground state.", "The crystal lies 39 meV per atom above another structure of this formula, in space group Pna2_1."]}, "run_times": {"this_property": ["HSE06 single point (22 atoms, 3×3×3 k-mesh): 39 s on 16 vCPUs (Intel Xeon).", "r²SCAN+SOC single point with band energies (22 atoms, 3×3×3 k-mesh, with a search for the band edges): 37 s on 16 vCPUs (AMD EPYC).", "Together these used 20 vCPU-minutes.", "Of these, the runs added for a study of the band edges with spin–orbit coupling used 9.9 vCPU-minutes."]}}